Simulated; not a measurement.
{"formula": "C12H7FeNO3S3", "space_group": "P2_1", "property": "orbital make-up of the electronic states", "method": {"name": "r²SCAN+rVV10, with Löwdin's projections of the states", "program": "our DFT code", "known_error": "In our tests on 61 crystals, our DFT code and VASP agreed within 0.05 eV on a centre and 1 point on a share nine times in ten, but another choice of orbitals often changes a share by 10 to 60% of itself, and typically moves a centre by 0.1 eV, or by 0.3 for an early metal's d and 0.7 for a metal's p."}, "notes": ["Our DFT code projects the states on free atoms' orbitals, made orthogonal by Löwdin's method, and our own script averages over energy, so counts and shares are approximate.", "A shell's centre is the mean energy of the middle 80% of its filled states, over all its element's atoms, and its marks are the means around their 10% and 90% points. Its count includes its share of the bonds, so a formally empty shell has one too.", "What a shell has below the lowest energy that is counted, as in the 2s bands of N, O and F, is left out, so its count can be short.", "Energies are from the valence-band top, and states are counted down to −12 eV. A shell may have gaps between its marks, so its centre is a mean and needn't be a level. Weight in a distant band can pull a mark far out, and the centre too.", "The shares of the highest filled and the lowest empty state are means over any states that are degenerate with them. Those within 0.3 eV can differ, since a flatter band nearby can outweigh that state.", "The rest of the states lies in shells that aren't named, such as most elements' outer s, or in no orbital, as between the atoms. Most metals' empty p shells aren't projected on, so their neighbours' counts and shares take in part of that weight."], "caution": "The crystal's structure or ground state is in some doubt; see the notes after the results.", "structure": {"cell": {"a": 9.055, "b": 7.079, "c": 10.637, "beta": 96.07}, "sites": [["N", "2a", 0.0863, -0.0055, 0.37], ["H", "2a", 0.1121, 0.004, 0.8644], ["H", "2a", 0.1293, 0.5037, 0.2676], ["H", "2a", 0.2212, 0.3612, 0.053], ["H", "2a", 0.2155, 0.6132, 0.0565], ["H", "2a", 0.3476, 1.0038, 0.7656], ["H", "2a", 0.3464, 0.0021, 0.5347], ["H", "2a", 0.3901, 0.4935, 0.0725], ["Fe", "2a", 0.2335, 0.9917, 0.2484], ["C", "2a", 0.0266, 0.4992, 0.4416], ["C", "2a", 0.0263, 0.5014, 0.3107], ["C", "2a", 0.0595, 0.4955, 0.6722], ["C", "2a", 0.1036, 0.4937, 0.8024], ["C", "2a", 0.1097, 0.0023, 0.7625], ["C", "2a", 0.1069, 0.9978, 0.5009], ["C", "2a", 0.2427, 1.0021, 0.7064], ["C", "2a", 0.2427, 0.0004, 0.5765], ["C", "2a", 0.2765, 0.4905, 0.0276], ["C", "2a", 0.3299, 0.1951, 0.3054], ["C", "2a", 0.3472, 0.8174, 0.3281], ["C", "2a", 0.3286, -0.023, 0.1145], ["O", "2a", 0.4029, 0.3217, 0.3401], ["O", "2a", 0.3818, -0.0323, 0.0209], ["O", "2a", 0.4316, 0.714, 0.3785], ["S", "2a", 0.0382, 0.9884, 0.1073], ["S", "2a", 0.179, 0.4986, 0.5549], ["S", "2a", 0.2896, 0.4971, 0.8601]], "relaxed_in": "r²SCAN+rVV10", "starting_structure": "a measured one from the Crystallography Open Database"}, "values": {"filled_shells": {"N 2p": {"electrons_per_atom": 3.4, "centre_eV": -6.0, "lower_mark_eV": -9.7, "upper_mark_eV": -2.8}, "H 1s": {"electrons_per_atom": 0.6, "centre_eV": -6.39, "lower_mark_eV": -9.6, "upper_mark_eV": -4.1}, "Fe 3d": {"electrons_per_atom": 6.8, "centre_eV": -2.85, "lower_mark_eV": -6.9, "upper_mark_eV": -0.9}, "C 2p": {"electrons_per_atom": 2.6, "centre_eV": -5.97, "lower_mark_eV": -9.5, "upper_mark_eV": -2.2}, "O 2p": {"electrons_per_atom": 4.4, "centre_eV": -7.16, "lower_mark_eV": -9.8, "upper_mark_eV": -4.3}, "S 3p": {"electrons_per_atom": 3.9, "centre_eV": -4.02, "lower_mark_eV": -7.8, "upper_mark_eV": -1.4}}, "shares_within_0.3_eV_of_the_valence_band_top_percent": {"Fe 3d": 29, "C 2p": 28, "S 3p": 24, "O 2p": 5, "N 2p": 3, "H 1s": 1, "the rest": 9}, "shares_within_0.3_eV_of_the_conduction_band_bottom_percent": {"C 2p": 32, "S 3p": 27, "Fe 3d": 20, "N 2p": 9, "O 2p": 3, "the rest": 9}, "shares_of_the_highest_filled_state_percent": {"Fe 3d": 34, "C 2p": 25, "S 3p": 21, "O 2p": 6, "N 2p": 3, "the rest": 11}, "shares_of_the_lowest_empty_state_percent": {"C 2p": 30, "S 3p": 28, "Fe 3d": 21, "N 2p": 8, "O 2p": 3, "the rest": 9}}, "ground_state": {"method": "r²SCAN+rVV10", "program": "our DFT code", "energy_above_hull_meV_per_atom": 288, "magnetic_order": "none"}, "notes_on_the_results": {"notes": ["The remaining notes are on the crystal's structure and ground state.", "The crystal's relaxation moved far from the starting structure.", "Its volume ends 7% smaller than in the measured structure from which it began. The calculation leaves out thermal and zero-point expansion.", "In our tests on crystals of molecules, so narrow a gap in r²SCAN+rVV10 was typically 40 to 50% narrower than HSE06's."]}, "run_times": {"this_property": ["Our DFT code, r²SCAN+rVV10 single point with density of states (54 atoms, 36 k-points, 288-point k-mesh for the density of states): 3.1 min on 16 vCPUs (AMD EPYC)."]}}